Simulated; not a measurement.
{"formula": "Au2InGaO6", "space_group": "C2/c", "property": "refractive index and optical absorption", "method": {"name": "r²SCAN by independent particles, moved to HSE06's gap, without excitons, local fields, phonons or spin–orbit coupling", "program": "dft", "known_error": "In our tests on 54 crystals with direct gaps over 1.2 eV, it missed the refractive index measured below the gap by 3% on average, while Abbe numbers were about a quarter too high, and absorption near the edge was often only half the measured."}, "notes": ["If p, d or f levels of Au form a band edge, spin–orbit coupling mixes them, which can brighten a weak or forbidden transition, though not one that parity forbids, and can shrink the spread between polarisations.", "If this gap lies between the filled and the empty d levels of Au, excitations within that shell can absorb light far below it.", "The onsets share the error of HSE06's gap. In our one test on a compound with trivalent Cu, Ag or Au, the mixed-valent AgO, HSE06's gap was a few tenths of an eV narrower than the measured one, though it often overstates other metals' gaps between d levels.", "Coordinates of k are in the reciprocal axes of the conventional cell.", "The remaining notes are on the crystal's structure and ground state.", "The gap of an oxide of Zn, Cd, In or tetravalent Sn in r²SCAN is often half the real one."], "structure": {"cell": {"a": 11.947, "b": 7.263, "c": 5.69, "beta": 105.08}, "sites": [["Au", "8f", 0.2474, 0.1362, 0.2535], ["In", "4e", 0, 0.8486, 0.25], ["Ga", "4e", 0, 0.3897, 0.25], ["O", "8f", 0.0779, 0.1868, 0.1329], ["O", "8f", 0.0845, 0.4175, 0.6203], ["O", "8f", 0.1807, 0.1146, 0.7338]], "relaxed_in": "r²SCAN", "starting_structure": "a calculated one from the Alexandria database"}, "values": {"refractive_index_at_long_wavelengths": 2.36, "electronic_permittivity": 5.57, "refractive_index_at_589_nm": 2.47, "refractive_index_at_589_nm_by_polarisation": {"at 3° from c": 2.07, "along b": 2.64, "nearly perpendicular to the bc plane": 2.65}, "birefringence_at_long_wavelengths": 0.507, "birefringence_at_589_nm": 0.584, "abbe_number": 16, "onset_of_direct_absorption_at_1_per_μm_eV": 3.38, "onset_above_band_gap_eV": 0.65, "onset_of_direct_absorption_at_10_per_μm_eV": 3.85, "direct_absorption_at_589_nm_per_μm": 0, "efficiency_of_an_ideal_solar_cell_0.5_μm_thick_by_direct_absorption_percent": 3.9}, "ground_state": {"method": "r²SCAN", "program": "dft", "energy_above_hull_meV_per_atom": 69, "magnetic_order": "none"}, "notes_on_the_results": {"notes": ["Every transition is moved up by 1.30 eV, which makes the least direct gap 2.78 eV, as in HSE06. The band gap in HSE06 is 2.72 eV, and without phonons nothing is absorbed between the two.", "The transition across r²SCAN's least direct gap, at a point near k = (0.69, 0, −0.01), is forbidden or nearly so: its Kane energy 2|p|²/m is under 0.01 eV. The first transition at that point whose mean Kane energy is 1 eV or more lies 1.46 eV higher.", "Direct absorption that is under 1 per μm, but can still matter in a thick piece, begins at the least direct gap of 2.78 eV.", "Some polarisation reaches 1 per μm at 2.86 eV, and at 3.45 eV all of them do, a spread of 0.59 eV. The first polarisation lies nearly perpendicular to the bc plane and the last nearly perpendicular to the ab plane, 60° apart. In between, the strongest absorption falls back to 1.2 per μm, at 3.30 eV.", "Up to 10 eV, the mean ε₂, smoothed by 0.1 eV, has peaks of 8.0 at 5.6 eV and 3.8 at 8.2 eV.", "Sunlight (AM1.5G) offers 3.8 mA/cm² above the band gap of 2.72 eV, of which a film 500 nm thick on a mirror, with no reflection at its front, absorbs 1.8 by direct transitions. With only the radiative loss of a perfect absorber with that gap, a film's efficiency would be 3.9%.", "In hindsight, the test on AgO probably shows no error of HSE06's."]}, "run_times": {"this_property": ["HSE06 single point with band energies (20 atoms, 64 k-points, bands at 2 k-points): 51 s on 16 vCPUs (AMD EPYC).", "r²SCAN single point with independent-particle optics (20 atoms, 64 k-points, 155 bands, k·p interpolation between the k-points): 66 s on 4 vCPUs (AMD EPYC).", "r²SCAN single point with independent-particle optics (20 atoms, 64 k-points, 1 k-point for the optics, 26 empty bands): 25 s on 4 vCPUs (AMD EPYC).", "Together these used 20 vCPU-minutes."]}}